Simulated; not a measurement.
{"formula": "Sr2MgH6", "space_group": "P-3m1", "property": "dielectric response", "method": {"name": "r²SCAN perturbation theory, at 0 K", "program": "dft", "known_error": "In our tests against measurements, in r²SCAN, electronic permittivities of main-group and closed-shell compounds were typically 4% too high (65 crystals)."}, "notes": ["The indices and the reflectance, at normal incidence, hold well below the gap and above the vibrations, and the polarisability is by Clausius and Mossotti's relation. A single permittivity is a mean over directions, and the single index and the reflectance follow from the mean electronic permittivity. The principal indices are listed lowest first, and the birefringence is their spread.", "Tensors have x along a and y in the plane of a and b, and a Born tensor is that of the atom at its site's listed position, with a row for each direction of the field.", "The listed frequencies are harmonic, at Γ and transverse, with each degenerate set given once, and a negative one is imaginary. Stability away from Γ wasn't calculated.", "The remaining notes are on the crystal's structure and ground state.", "The gap in r²SCAN is typically 20 to 30% too narrow, by our tests."], "caution": "Some of these results are doubtful; see the notes after them.", "values": {"static_permittivity": null, "electronic_permittivity": 4.26, "ionic_permittivity": null, "refractive_index": 2.07, "principal_refractive_indices": [2.059, 2.059, 2.076], "birefringence": 0.017, "reflectance_below_the_gap": 0.121, "electronic_polarisability_Å3_per_formula_unit": 13.5, "static_permittivity_tensor": null, "electronic_permittivity_tensor": [[4.24, 0, 0], [0, 4.24, 0], [0, 0, 4.31]], "born_charges_e": [{"site": "Sr", "mean": 2.24, "tensor": [[2.19, 0, 0], [0, 2.19, 0], [0, 0, 2.34]]}, {"site": "Mg", "mean": 1.67, "tensor": [[1.75, 0, 0], [0, 1.75, 0], [0, 0, 1.52]]}, {"site": "H", "mean": -1.03, "tensor": [[-0.99, -0.06, 0.09], [-0.06, -1.05, -0.05], [0.07, -0.04, -1.03]]}], "infrared_active_frequencies_cm-1": [176, 235, 560, 639, 824, 1171, 1180], "permittivity_that_each_adds": null, "other_optical_frequencies_cm-1": [-216, 117, 129, 630, 671, 841, 948, 1029, 1323], "highest_polar_longitudinal_frequency_cm-1": 1255}, "structure": {"cell": {"a": 5.471, "c": 4.187}, "sites": [["Sr", "2d", "1/3", "2/3", 0.2636], ["Mg", "1a", 0, 0, 0], ["H", "6i", 0.1767, 0.8233, 0.7652]], "relaxed_in": "r²SCAN", "starting_structure": "a calculated one from the Materials Project"}, "ground_state": {"method": "r²SCAN", "program": "dft", "energy_above_hull_meV_per_atom": 5, "magnetic_order": "none"}, "notes_on_the_results": {"notes": ["The static permittivity is too unsure to count as a result. A vibration at Γ is imaginary, at 216i cm⁻¹, so in r²SCAN the crystal would distort, unless zero-point motion or heat holds it. The ions' response holds only at a minimum. Moving the atoms along the vibration at 216i cm⁻¹ would lower the space group to P-3. As calculated, the static permittivity would be 17.2 in the plane of a and b and 11.9 along c, with a mean of 15.4.", "The lowest optical vibration's kinetic energy is 100% H, and the highest one's 100% H.", "The structure's symmetry forbids piezoelectricity."]}, "run_times": {"this_property": ["r²SCAN DFPT Γ-point phonons, permittivity and Born charges with their ground state (9 atoms, 150 k-points, further k-points of its own for the field's response): 10 s on 16 vCPUs (AMD EPYC)."]}}